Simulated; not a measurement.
{"formula": "RhPd6Pt5", "space_group": "Immm", "property": "Bader charges", "method": {"name": "r²SCAN, with Bader's analysis of the density", "program": "our DFT code", "known_error": "In our tests on over 100 crystals, our DFT code's and VASP's mean charges of an element differed by 0.01 e in the median, and by about 0.3 e at most, in perchlorates, where our DFT code's match a calculation with all the electrons."}, "notes": ["Sites are numbered by element in the order of the structure's list, and are given only where an element's atoms differ by 0.05 e or more.", "A Bader charge is not an oxidation state: in a salt it's usually smaller, and in an alloy it also counts how the atoms share the space.", "Our own script averages the atoms' charges, and gives any maximum of the density on a bond between two like atoms of a non-metal or metalloid to those atoms.", "Electrons between the atoms, as in an electride, count as an atom's unless the density has a maximum there.", "The values leave out spin–orbit coupling.", "The remaining notes are on the crystal's structure and ground state.", "The magnetic orders were compared without spin–orbit coupling, which is strong on Rh, and can change which is lowest.", "r²SCAN can give a metal moments that are too large, or that the real one lacks, and can choose the wrong order."], "structure": {"cell": {"a": 3.898, "b": 7.898, "c": 11.705}, "sites": [["Rh", "2a", 0, 0, 0], ["Pd", "4h", 0, 0.2541, 0.5], ["Pd", "8l", 0, 0.2482, 0.1662], ["Pt", "2d", 0.5, 0, 0.5], ["Pt", "4i", 0, 0, 0.3349], ["Pt", "4j", 0.5, 0, 0.1657]], "relaxed_in": "r²SCAN", "starting_structure": "a calculated one from the Alexandria database"}, "values": {"mean_charges_e": {"Rh": 0.21, "Pd": 0.11, "Pt": -0.17}, "charges_of_unlike_sites_e": {"Pt1": -0.15, "Pt2": -0.15, "Pt3": -0.21}, "mean_basin_volumes_Å3": {"Rh": 14.2, "Pd": 14.0, "Pt": 16.4}}, "ground_state": {"method": "r²SCAN", "program": "our DFT code", "energy_above_hull_meV_per_atom": 21, "magnetic_order": "ferromagnetic"}, "run_times": {"this_property": ["Our DFT code, r²SCAN single point with Bader charges (12 atoms, 540 k-points, spin-polarised): 78 s on 16 vCPUs (Intel Xeon)."]}}